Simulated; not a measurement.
{"fragment": "O", "formula": "O", "covered_by": "C*, 4 in the cell, or 3.9 a nm²", "face": "Ir(111)", "about": "Part of a network of reactions for the thermal atomic layer deposition of Ir on itself. The slab was cut from the crystal at rev-vdW-DF2's lattice (a = 3.859 Å), and is 11.1 Å thick, with its lowest 67% of atoms held. In rev-vdW-DF2's tests of this slab with Cl, CO and an adatom, a finer k-mesh than the energies' moved an energy of adsorption by up to 0.02 eV (1.0%), a wider cell (where the site was the same) by 0.05 eV (2.3%), and more held layers by 0.06 eV (2.9%), where the percentages are of those energies' mean size.", "method": "Plane-wave PAW DFT in our DFT code. rev-vdW-DF2 made the structures and vibrations, from starts that learned potentials proposed, and r²SCAN+rVV10, optB88-vdW and RPBE are single points on those structures. optB88-vdW is close kin to rev-vdW-DF2, so their agreement shows little. RPBE has no dispersion, so it binds large fragments too weakly, to the slab and to each other. A star marks what is adsorbed. Energies are electronic, with no zero-point energy unless they say so. PET-MAD ran with D3 dispersion. The slab is Ir96, with its lowest 64 atoms held, in a cell of 1.03 nm² by 25 Å, with a dipole correction. Its k-mesh is 2×2 shifted for structures and 3×3 shifted for energies, which are extrapolated from a Gaussian smearing of 0.2 eV. Each energy had a search for lower electronic states. rev-vdW-DF2's also tested for a magnet, and the other methods have spin only where it found one. In a bond or a structure the slab's atoms are marked (s) and the layer's (l), and z is from the slab's highest atom under the layer alone. Atoms count as bonded within 1.22 times the sum of their covalent radii plus 0.1 Å, and hollows of different stacking aren't told apart. Wavenumbers are with the slab held still, so by the reduced mass the stretch of a bond to one of its atoms is too low, by up to about half where that atom is much the lighter. The layer is held still too, so the stretch of a heavy atom's bond to one of its light atoms can be several times too low. The layer's copies are spectators, and whatever the equation names is added to them. Every structure has that same count, which stay whole on the slab but are arranged anew, and its energy is taken against the layer alone, as its own search arranged it, which needn't be the lowest way. What is added can squeeze the spectators into the rest of a small cell, which can cost more than on a wide face at this coverage. Only a metal atom that is added, bare or in a complex, may bond to spectators, and not if one of its ligands is their like. Any other bond to one counts as another species, and so as another step. Whether such a layer would form, or last at a process's temperature, isn't tested here.", "the_layer_alone_in_rev-vdW-DF2": {"copies_by_their_bonds": {"C to 3 Ir": 4}}, "known_errors": ["Against 9 binding energies of H, O and small molecules on Ru, Rh and Ir, derived from measurements, the mean absolute error was 0.33 eV (29% of the mean size) in rev-vdW-DF2, 0.49 (43%) in r²SCAN+rVV10, 0.33 (29%) in optB88-vdW and 0.29 (25%) in RPBE. In rev-vdW-DF2, all of them were too strong. RPBE's error is mostly that of NH₃ and two alkanes, which it binds too weakly or not at all. In rev-vdW-DF2, 7 differences between them of over 0.2 eV (0.61 on average) were 25% off, and 100% had the right sign. So rev-vdW-DF2 missed our pass mark (0.2 eV and 25%, with differences under 50% off and 85% right in sign). Trends between faces are barely tested. No measured case had a halogen, a precursor or a large ligand, or was on Mo or a compound.", "That check is of clean faces. Among spectators only two values were checked, water's binding among O on Ru and CO's barrier to burning among O on Rh (with 0.44 of a layer, against the measured 0.5), and the mean absolute error was 0.18 eV (20% of the mean size) in rev-vdW-DF2, 0.33 (37%) in r²SCAN+rVV10, 0.18 (21%) in optB88-vdW and 0.27 (30%) in RPBE. These are too few for a pass.", "A lower arrangement may exist. A fragment that is no step's reactant has seldom had such a start.", "Of 161 random states and tops on covered faces, a search twice as long from another seed found one lower by over 0.1 eV for 29 (18%), by 1.12 eV at most, and only a higher one for 25. It found one for 1 of the 2 that had none.", "In 14 random cases with no spin in the narrower cells, VASP's r²SCAN+rVV10 gave the saddles' heights over their two ends within 0.008 eV of this program's on average (1.0% of their mean size), and 0.04 eV at worst."], "search": "The learned potential PET-MAD relaxed 56 starts, and then 32 changes to the lowest. Another learned potential relaxed the lowest again. DFT relaxed 3 of the proposed structures.", "reaction": "H2O(g) → O* + H2(g)", "its_energy_eV": {"covered": {"rev-vdW-DF2": 0.89, "r²SCAN+rVV10": 0.89, "optB88-vdW": 0.85, "RPBE": 1.3, "range": "0.45 eV, 46% of their mean size (0.04 eV without RPBE)", "signs": "agree"}, "clean": {"rev-vdW-DF2": 0.44, "r²SCAN+rVV10": 0.42, "optB88-vdW": 0.4, "RPBE": 0.85}}, "rise_from_the_clean_face_eV": {"rev-vdW-DF2": 0.44, "r²SCAN+rVV10": 0.47, "optB88-vdW": 0.45, "RPBE": 0.46, "range": "0.03 eV, 7% of their mean size (0.03 eV without RPBE)", "signs": "agree"}, "in_rev-vdW-DF2": {"bonded": "O to 3 Ir", "bonded_on_the_clean_face": "O to 3 Ir", "bonds_to_the_slab_Å": {"O1–Ir(s)": [2.05, 2.05, 2.06]}, "bader_charge_e": -0.74, "work_function_eV": {"the_layer_alone": 5.92, "with_it": 6.0}, "wavenumbers_cm-1": "341 347 511", "to_the_nearest_spectators_Å": ["O1–C(l) 4.17", "O1–C(l) 4.17", "O1–C(l) 4.17"], "structure_Å": "O1 0.00 0.00 1.30; Ir(s) -0.04 -1.56 -0.03; Ir(s) -1.33 0.83 -0.03; Ir(s) 1.37 0.75 -0.03; C(l) 1.36 3.94 1.05; C(l) 2.73 -3.15 1.06; C(l) -4.06 -0.91 1.08"}, "run_times": ["a search for a fragment's layers with the learned potential PET-MAD (116 atoms): 1,825 s on 16 vCPUs (AMD EPYC).", "anneals by molecular dynamics, and relaxations with a learned potential, and not DFT (100 atoms): 67 s on one shared H100.", "relaxations with a learned potential, and not DFT, 2 runs (100 to 101 atoms): 1 s each on one shared H100.", "rev-vdW-DF2 relaxation of a slab in our DFT code, 8 runs (100 to 101 atoms): 61 to 182 s each on 16 vCPUs (AMD EPYC, Intel Xeon).", "rev-vdW-DF2 single point on a slab in our DFT code, with a search for lower electronic states, 4 runs (100 to 101 atoms): 78 to 1,003 s each on 16 vCPUs (AMD EPYC, Intel Xeon).", "a search for a fragment's poses with the learned potential PET-MAD (97 atoms): 48 s on 16 vCPUs (AMD EPYC).", "a search for a fragment's poses among spectators with the learned potential PET-MAD (101 atoms): 154 s on 16 vCPUs (AMD EPYC).", "r²SCAN+rVV10 single point on a slab in our DFT code, with a search for lower electronic states, 2 runs (100 to 101 atoms): 345 to 496 s each on 16 vCPUs (AMD EPYC, Intel Xeon).", "optB88-vdW single point on a slab in our DFT code, with a search for lower electronic states, 2 runs (100 to 101 atoms): 93 to 105 s each on 16 vCPUs (AMD EPYC, Intel Xeon).", "RPBE single point on a slab in our DFT code, with a search for lower electronic states, 2 runs (100 to 101 atoms): 63 to 148 s each on 16 vCPUs (Intel Xeon).", "rev-vdW-DF2 force constants of an adsorbate by finite differences in our DFT code (101 atoms): 160 s on 16 vCPUs (AMD EPYC)."]}